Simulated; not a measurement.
{"formula": "BaBiO2F", "space_group": "P2_1/m", "property": "refractive index and optical absorption", "method": {"name": "r²SCAN by independent particles, moved to HSE06's gap, without excitons, local fields, phonons or spin–orbit coupling", "program": "dft", "known_error": "In our tests on 54 crystals with direct gaps over 1.2 eV, it missed the refractive index measured below the gap by 3% on average, while Abbe numbers were about a quarter too high, and absorption near the edge was often only half the measured."}, "notes": ["If p, d or f levels of Bi form a band edge, spin–orbit coupling mixes them, which can brighten a weak or forbidden transition, though not one that parity forbids, and can shrink the spread between polarisations.", "The onsets share the error of HSE06's gap. In our tests on 150 semiconductors to which it gave 1 to 4 eV, HSE06 missed the measured gap by 0.3 eV on average, and was up to about 1 eV too narrow in ionic ones.", "Coordinates of k are in the reciprocal axes of the conventional cell."], "caution": "The crystal's structure or ground state is in some doubt; see the notes after the results.", "structure": {"cell": {"a": 6.986, "b": 4.308, "c": 8.205, "beta": 118.02}, "sites": [["Ba", "2e", 0.2239, 0.25, 0.4665], ["Bi", "2e", 0.1826, 0.25, 0.9622], ["O", "2e", 0.0254, 0.25, 0.6796], ["O", "2e", 0.9367, 0.25, 0.0522], ["F", "2e", 0.529, 0.25, 0.3683]], "relaxed_in": "r²SCAN", "starting_structure": "a calculated one from the Open Quantum Materials Database"}, "values": {"refractive_index_at_long_wavelengths": 1.85, "electronic_permittivity": 3.43, "refractive_index_at_589_nm": 1.9, "refractive_index_at_589_nm_by_polarisation": {"at 43° from a": 1.82, "at 15° from c": 1.93, "along b": 1.95}, "birefringence_at_long_wavelengths": 0.111, "birefringence_at_589_nm": 0.13, "abbe_number": 23, "onset_of_direct_absorption_at_1_per_μm_eV": 4.31, "onset_above_band_gap_eV": 0.37, "onset_of_direct_absorption_at_10_per_μm_eV": 4.51, "direct_absorption_at_589_nm_per_μm": 0, "efficiency_of_an_ideal_solar_cell_0.5_μm_thick_by_direct_absorption_percent": 0.0}, "ground_state": {"method": "r²SCAN", "program": "dft", "energy_above_hull_meV_per_atom": 50, "magnetic_order": "none"}, "notes_on_the_results": {"notes": ["Every transition is moved up by 0.70 eV, which makes the least direct gap 4.31 eV, as in HSE06. The band gap in HSE06 is 3.94 eV, and without phonons nothing is absorbed between the two.", "The transition across r²SCAN's least direct gap, at a point near k = (0.28, 0.02, −0.6), is weak: its Kane energy 2|p|²/m is 0.58 eV, as a mean over polarisations. The first transition at that point whose mean Kane energy is 1 eV or more lies 1.95 eV higher.", "Some polarisation reaches 1 per μm at 4.31 eV, and at 4.65 eV all of them do, a spread of 0.34 eV. The first polarisation lies at 7° from a and the last nearly perpendicular to the ab plane, 79° apart.", "Up to 11 eV, the mean ε₂, smoothed by 0.1 eV, has peaks of 2.6 at 5.4 eV, 4.1 at 8.1 eV and 3.0 at 9.1 eV.", "Spin–orbit coupling, which is left out, narrows the band gap by 0.11 eV, but hardly changes the least direct one.", "The remaining notes are on the crystal's structure and ground state.", "The crystal's relaxation moved far from the starting structure.", "Without spin–orbit coupling, a wide gap in r²SCAN of an oxide of Bi is typically within about 10% of the measured edge of absorption."]}, "run_times": {"this_property": ["HSE06 single point with band energies (10 atoms, 45 k-points, bands at 9 k-points): 19 s on 16 vCPUs (AMD EPYC).", "r²SCAN single point with independent-particle optics (10 atoms, 80 k-points, 20-point k-mesh for the optics, 96 bands, k·p interpolation between the k-points): 39 s on 4 vCPUs (AMD EPYC).", "r²SCAN single point with independent-particle optics (10 atoms, 80 k-points, 1 k-point for the optics, 32 empty bands): 15 s on 4 vCPUs (AMD EPYC).", "Together these used 8.7 vCPU-minutes."]}}